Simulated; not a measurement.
{"formula": "Ba5Sr2Ta3O15", "space_group": "I4", "property": "relaxed structure and formation energy", "method": {"name": "r²SCAN", "program": "dft", "known_error": "On oxides and halides in our tests, it missed measured formation enthalpies by 0.07 eV per atom and volumes by 1% on average. Its competing phases and elements may have used any of our builds. Put on one zero, their energies agreed within 0.13 meV per atom in nine of ten, but about one magnetic run in fifty ended in another state."}, "notes": ["A learned potential took the relaxation's first steps, and DFT finished it. No distortion of lower symmetry was looked for, except any that an order of spins or orbitals brings, so the crystal may be unstable against one.", "The values with spin–orbit coupling rest on a further run, with no atom moved and the spins started along c. All the others leave it out.", "The hull is built from a list of measured and predicted phases of these elements, in the same method. Most of those were relaxed by a learned potential and then loosely by DFT, which in a few left the potential's cell as it was.", "In our tests the cohesive energies of 22 transition metals missed by 0.4 eV per atom on average, and a compound carries its elements' errors in proportion.", "The states at the Fermi level are averaged over about 0.1 eV.", "A label such as Ba1 counts that element's sites, in the structure's order.", "The formation energy is relative to bcc Ba, fcc Sr (ferromagnetic in r²SCAN, unlike the real metal; the moments lower that metal by about 8 meV per Sr atom), bcc Ta and O₂ molecules.", "Without a U, r²SCAN can turn an insulating oxide or halide with moments into a metal.", "r²SCAN can give a metal moments that are too large, or that the real one lacks, and can choose the wrong order."], "caution": "Some of these results are doubtful; see the notes after them.", "values": {"formation_energy_eV_per_atom": -3.167, "energy_above_hull_meV_per_atom": 25, "cohesive_energy_eV_per_atom": 6.38, "band_gap_eV": 0.0, "states_at_fermi_level_per_eV_per_atom": 0.36, "unenhanced_sommerfeld_coefficient_mJ_per_K2_per_mol_of_atoms": 0.86, "density_g_per_cm3": 7.0, "volume_Å3_per_atom": 15.6, "magnetic_order": "ferromagnetic", "kind_of_order_is_decided_in_this_method": false, "net_moment_μB_per_formula_unit": 1.0, "formation_energy_with_spin_orbit_eV_per_atom": -3.166, "band_gap_with_spin_orbit_eV": 0.0, "dimensions_of_bonding": 3, "is_polar": true, "nearest_neighbours_Å": {"Ta–O": 1.86, "Sr–O": 2.43, "Ba–O": 2.68}, "neighbours": {"Ba1": "12 O at 2.87 to 3.20 Å [BaO₁₂ cuboctahedron]", "Ba2 and Ba3": "11 O at 2.68 to 3.37 Å", "Sr": "7 O at 2.43 to 2.76 Å [distorted SrO₇ pentagonal bipyramid]", "Ta1": "6 O (1 at 1.86, 4 at 1.98 and 1 at 2.40 Å) [TaO₆ octahedron, uneven bonds, angles 84 to 96°]", "Ta2": "6 O (1 at 1.89, 4 at 1.97 and 1 at 2.66 Å) [TaO₅ square pyramid]", "Ta3": "6 O (5 at 1.88 to 1.99 and 1 at 2.24 Å) [TaO₆ octahedron, uneven bonds, angles 83 to 97°]", "O1 and O2": "2 Ta (1 at 1.86 to 1.89 and 1 at 2.40 to 2.66 Å) (180° apart) and 4 Ba at 3.09 to 3.12 Å", "O3": "2 Ta at 1.98 and 2.24 Å (172° apart) and 4 Ba at 2.87 to 3.04 Å", "O4, O5 and O9": "1 Ta at 1.88 to 1.99 Å, 1 Sr at 2.43 to 2.61 Å and 4 Ba (2 at 2.69 to 2.89 and 2 at 3.17 to 3.37 Å)", "O6": "1 Ta at 1.97 Å, 2 Ba at 2.68 and 2.71 Å and 2 Sr at 2.68 and 2.76 Å", "O7 and O8": "1 Ta at 1.98 to 1.99 Å, 1 Sr at 2.45 Å and 4 Ba at 2.80 to 3.15 Å"}, "shortest_distances_of_other_pairs_Å": {"Ba–Ta": 3.54, "Ba–Sr": 3.58, "Sr–Ta": 3.73, "Ba–Ba": 3.94}, "lowest_mixture_of_other_formulas": [{"formula": "Ba3SrTa2O9", "space_group": "P6_3/m", "share_of_atoms": 0.9, "formation_energy_eV_per_atom": -3.275, "structure_is_from": "the Materials Project"}, {"formula": "BaO2", "space_group": "I4/mmm", "share_of_atoms": 0.06, "formation_energy_eV_per_atom": -2.087, "structure_is_from": "the Materials Project"}, {"formula": "SrO", "space_group": "Fm-3m", "share_of_atoms": 0.04, "formation_energy_eV_per_atom": -2.976, "structure_is_from": "the Materials Project"}], "energy_above_that_mixture_meV_per_atom": 25}, "structure": {"cell": {"a": 13.307, "c": 8.811}, "sites": [["Ba", "4b", 0, 0.5, 0], ["Ba", "8c", 0.1069, 0.2053, 0.4718], ["Ba", "8c", 0.1083, 0.2079, 0.0241], ["Sr", "8c", 0.0867, 0.7339, 0.7505], ["Ta", "2a", 0, 0, 0.2322], ["Ta", "2a", 0, 0, 0.719], ["Ta", "8c", 0.0919, 0.6971, 0.2501], ["O", "2a", 0, 0, 0.0209], ["O", "2a", 0, 0, 0.5044], ["O", "8c", 0.0424, 0.8579, 0.2567], ["O", "8c", 0.054, 0.335, 0.2517], ["O", "8c", 0.06, 0.3742, 0.7485], ["O", "8c", 0.0636, 0.1318, 0.7506], ["O", "8c", 0.087, 0.7147, 0.027], ["O", "8c", 0.0892, 0.7108, 0.4749], ["O", "8c", 0.2298, 0.7503, 0.2509]], "relaxed_in": "r²SCAN", "before_relaxation": {"source": "a guess, made by putting other elements into another crystal's structure, and relaxing or resizing it with learned potentials", "space_group": "P1", "cell": {"a": 8.778, "b": 10.384, "c": 10.384, "alpha": 79.81, "beta": 65.1, "gamma": 65.06}, "sites": [["Ba", "1a", 0, 0, 0], ["Ba", "1a", 0.0257, 0.6309, 0.1994], ["Ba", "1a", 0.1216, 0.2223, 0.4124], ["Ba", "1a", 0.2621, 0.822, 0.599], ["Ba", "1a", 0.3414, 0.4176, 0.7917], ["Ba", "1a", 0.4362, 0.0111, 0.0044], ["Ba", "1a", 0.5785, 0.637, 0.1978], ["Ba", "1a", 0.6747, 0.2199, 0.4185], ["Ba", "1a", 0.7642, 0.8183, 0.6023], ["Ba", "1a", 0.9032, 0.4175, 0.7794], ["Sr", "1a", 0.2459, 0.4986, 0.4544], ["Sr", "1a", 0.4271, 0.6738, 0.921], ["Sr", "1a", 0.6006, 0.9647, 0.2794], ["Sr", "1a", 0.7816, 0.1409, 0.7467], ["Ta", "1a", 0.1026, 0.9246, 0.3136], ["Ta", "1a", 0.3207, 0.1068, 0.7055], ["Ta", "1a", 0.4861, 0.3191, 0.1006], ["Ta", "1a", 0.7052, 0.5324, 0.4957], ["Ta", "1a", 0.9232, 0.7148, 0.8876], ["Ta", "1a", 0.9924, 0.3198, 0.1019], ["O", "1a", 0.0665, 0.1352, 0.1992], ["O", "1a", 0.0821, 0.1173, 0.7193], ["O", "1a", 0.082, 0.5996, 0.7109], ["O", "1a", 0.131, 0.7534, 0.4168], ["O", "1a", 0.1432, 0.7, 0.9122], ["O", "1a", 0.1504, 0.2216, 0.9162], ["O", "1a", 0.2557, 0.839, 0.1239], ["O", "1a", 0.2717, 0.2968, 0.6195], ["O", "1a", 0.274, 0.3168, 0.0937], ["O", "1a", 0.3175, 0.9466, 0.3163], ["O", "1a", 0.3494, 0.9298, 0.8207], ["O", "1a", 0.3797, 0.5164, 0.1668], ["O", "1a", 0.4439, 0.2538, 0.298], ["O", "1a", 0.4718, 0.0031, 0.5348], ["O", "1a", 0.5105, 0.515, 0.4594], ["O", "1a", 0.5214, 0.1226, 0.7361], ["O", "1a", 0.5525, 0.6352, 0.667], ["O", "1a", 0.5852, 0.3852, 0.9044], ["O", "1a", 0.6494, 0.1223, 0.0352], ["O", "1a", 0.6793, 0.7091, 0.3804], ["O", "1a", 0.7123, 0.6862, 0.8878], ["O", "1a", 0.758, 0.3419, 0.5809], ["O", "1a", 0.7719, 0.8009, 0.0774], ["O", "1a", 0.7749, 0.3213, 0.1093], ["O", "1a", 0.8817, 0.9468, 0.2873], ["O", "1a", 0.8855, 0.4182, 0.2853], ["O", "1a", 0.8919, 0.8853, 0.7829], ["O", "1a", 0.9434, 0.5221, 0.4859], ["O", "1a", 0.9459, 0.0392, 0.4912], ["O", "1a", 0.9754, 0.5042, 0.0025]]}}, "notes_on_the_results": {"notes": ["The crystal's relaxation began in space group P1 with 50 atoms in the primitive cell, and ended within 0.03 Å of the higher symmetry of space group I4.", "Through its 12 O, Ba1 shares faces with 6 Ba, 4 Sr and 4 Ta, and corners with 12 Ba. Through their 11 O, Ba2 and Ba3 each share faces with 6 Ba, 3 Sr and 4 Ta, an edge with 1 Ta, and corners with 10 Ba. Through its 7 O, Sr shares faces with 8 Ba, an edge with 1 Ta, and corners with 2 Sr and 5 Ta. Through its 6 O, Ta1 shares faces with 8 Ba, and corners with 6 Ta (Ta–O–Ta 172 to 180°). Through its 6 O, Ta2 shares edges with 8 Ba and 4 Sr, and corners with 2 Ta (Ta–O–Ta 180°). Through its 6 O, Ta3 shares faces with 8 Ba, and corners with 5 Sr and 1 Ta (Ta–O–Ta 172°).", "No other structure of this formula was found to lie lower.", "The magnetic order is undecided, since the lowest states are too close to rank with confidence.", "Its Fermi level lies about 0.2 eV below a gap of about 4.5 eV, with 2 holes between them for every 50 atoms. A functional without exact exchange, or a high symmetry, can spread out a carrier that the real crystal traps."]}, "run_times": {"relaxation_and_ground_state": ["The learned potential PET-MAD, first guess at the structure, which DFT may not use (50 atoms): 25 s on 4 vCPUs (AMD EPYC).", "r²SCAN single point, 11 runs: from 29 s (50 atoms, 36 k-points, light settings) to 4.2 min (100 atoms, 24 k-points, spin-polarised, light settings) on 16 vCPUs (AMD EPYC), summing to 14 min.", "r²SCAN relaxation, 5 runs (50 atoms): from 2.4 min (150 k-points, 2 steps) to 5.0 min (80 k-points, spin-polarised, 7 steps) on 16 vCPUs (AMD EPYC), summing to 20 min.", "r²SCAN single point with band energies, 2 runs (50 atoms, 150 k-points, spin-polarised): 4.8 min (bands at 37 k-points) and 9.2 min (bands at 202 k-points) on 16 vCPUs (AMD EPYC).", "r²SCAN single point with density of states (50 atoms, 36 k-points, 288-point k-mesh for the density of states, spin-polarised): 5.3 min on 16 vCPUs (AMD EPYC).", "r²SCAN+SOC single point with density of states (50 atoms, 36 k-points, 288-point k-mesh for the density of states): 18 min on 16 vCPUs (AMD EPYC).", "Together these used 19 vCPU-hours."]}}